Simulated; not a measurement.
{"formula": "LaAl(BO3)2", "space_group": "R-3", "property": "effective masses", "method": {"name": "r²SCAN without spin–orbit coupling or phonons, as the bare bands' conductivity masses, averaged over each edge's carriers at 300 K", "program": "The DFT code and BoltzTraP2 26.3.1"}, "notes": ["A carrier's mass is the harmonic mean over directions.", "The distance to the next band is the least at one k-point, among the states within 0.1 eV of the edge.", "Values are capped at 50 mₑ. A heavier mass is only rough, and the interpolation's noise can make it far too light.", "Coordinates of k are in the reciprocal axes of the conventional cell.", "The remaining notes are on the crystal's structure and ground state.", "The gap in r²SCAN is typically 20 to 30% too narrow, by our tests."], "caution": "Some of these results are doubtful; see the notes after them.", "values": {"electron_mass_mₑ": 5.6, "electron_masses_by_direction_mₑ": {"in the ab plane": 3.8, "along c": "over 50"}, "electron_density_of_states_mass_mₑ": 7.6, "effective_density_of_conduction_states_at_300_K_per_cm3": 5.3e+20, "conduction_bottom_at": "zone-boundary point k = (0, 0, 1.5)", "distance_to_the_next_conduction_band_eV": 0.18, "hole_mass_mₑ": 3.9, "hole_masses_by_direction_mₑ": {"in the ab plane": 3.0, "along c": 8.8}, "hole_density_of_states_mass_mₑ": 14, "effective_density_of_valence_states_at_300_K_per_cm3": 1.2e+21, "valence_top_at": "near k = (0.27, −0.24, 0.44)", "distance_to_the_next_valence_band_eV": 0.06}, "structure": {"cell": {"a": 4.804, "c": 15.83}, "sites": [["La", "3a", 0, 0, 0], ["Al", "3b", 0, 0, 0.5], ["B", "6c", 0, 0, 0.2341], ["O", "18f", 0.0205, 0.4199, 0.9046]], "relaxed_in": "r²SCAN", "starting_structure": "a calculated one from the Alexandria database"}, "ground_state": {"method": "r²SCAN", "program": "dft", "energy_above_hull_meV_per_atom": 10, "magnetic_order": "none"}, "notes_on_the_results": {"notes": ["Electrons, whose edge lies at the zone-boundary point k = (0, 0, 1.5): 3.78 mₑ in the ab plane and 440 along c, with a harmonic mean of 5.64. Their density-of-states mass, with all bands and valleys, is 7.64 mₑ. At the edge's own wavevector, the next band lies 0.32 eV higher. Among the states within 0.1 eV of the edge, that vertical distance falls to about 0.18 eV.", "HSE06 puts the conduction bottom near k = (0, 0, 0.75), so the electrons' masses may differ from these.", "HSE06 puts the valence top near k = (0, 0.25, 0.5), so the holes' masses may differ from these."], "on_the_method": {"known_error": "We have no test on bands as narrow as its electrons' and holes', whose masses depend strongly on the functional, and whose real carriers often hop as small polarons."}}, "run_times": {"this_property": ["r²SCAN single point with band energies, 2 runs (10 atoms, 98 k-points): 9 s (bands at 1 k-point) and 10 s (bands at 114 k-points) on 4 vCPUs (AMD EPYC).", "r²SCAN single point with band energies, 4 runs (10 atoms, 98 k-points): from 7 s (bands at 305 k-points) to 10 s (bands at 320 k-points) on 16 vCPUs (AMD EPYC), summing to 33 s.", "BoltzTraP2, band interpolation and Boltzmann transport (10 atoms, 8 bands, 652 irreducible k-points): 17 s on 4 vCPUs (AMD EPYC).", "Together these used 11 vCPU-minutes."]}}